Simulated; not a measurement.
{"formula": "Sr2Rh3PdSn4", "space_group": "P-4m2", "property": "Mössbauer parameters", "of": {"nucleus": "119Sn"}, "method": {"name": "r²SCAN", "program": "dft", "known_error": "In our tests its isomer shifts missed 27 measured ones by 0.12 mm/s on average, and its splittings were typically a quarter off, and too large for tin(II)."}, "notes": ["The parameters are for atoms at rest. Velocities are for the γ ray of 23.87 keV. The splitting has the sign of eQVzz, for the excited level's tabulated quadrupole moment Q of −132 mb (Stone, IAEA, INDC(NDS)-0833, 2021). A site's number counts its element's sites in the structure's order.", "The isomer shift is against CaSnO₃ or SnO₂, from the density at the nucleus by a straight line that is fitted to the measured shifts of 27 sites. How well it ranks similar crystals hasn't been tested.", "Spin–orbit coupling is left out, which can move the gradients at and beside Sn. In our tests it moved some heavy elements' by next to nothing, and Bi's in Bi₂Se₃ by over half.", "Where the asymmetry is near 1, the signs and Vzz's axis say little."], "structure": {"cell": {"a": 4.645, "c": 10.436}, "sites": [["Sr", "2g", 0, 0.5, 0.2439], ["Rh", "1a", 0, 0, 0], ["Rh", "2g", 0, 0.5, 0.6263], ["Pd", "1b", 0.5, 0.5, 0], ["Sn", "1c", 0.5, 0.5, 0.5], ["Sn", "1d", 0, 0, 0.5], ["Sn", "2g", 0, 0.5, 0.8768]], "relaxed_in": "r²SCAN", "starting_structure": "a calculated one from the Alexandria database"}, "values": {"sites": {"Sn1": {"isomer_shift_mm_per_s": 1.76, "quadrupole_splitting_mm_per_s": 0.5, "Vzz_1e21_V_per_m2": -6.08, "asymmetry": 0, "Vzz_axis": "along c"}, "Sn2": {"isomer_shift_mm_per_s": 1.76, "quadrupole_splitting_mm_per_s": 0.6, "Vzz_1e21_V_per_m2": -7.21, "asymmetry": 0, "Vzz_axis": "along c"}, "Sn3": {"isomer_shift_mm_per_s": 1.75, "quadrupole_splitting_mm_per_s": -0.57, "Vzz_1e21_V_per_m2": 6.2, "asymmetry": 0.85, "Vzz_axis": "at right angles to c"}}, "mean_isomer_shift_mm_per_s": 1.75}, "ground_state": {"method": "r²SCAN", "program": "dft", "energy_above_hull_meV_per_atom": 15, "magnetic_order": "none"}, "notes_on_the_results": {"notes": ["By Löwdin's projections, Sn1's valence shell holds 1.33 s and 2.64 p electrons, of which the p orbital along the axis of Vzz holds 0.97 electrons, and the two across it 0.84 each on average; Sn2's valence shell holds 1.33 s and 2.63 p electrons, of which the p orbital along the axis of Vzz holds 0.97 electrons, and the two across it 0.83 each on average; Sn3's valence shell holds 1.32 s and 2.74 p electrons, of which the p orbital along the axis of Vzz holds 0.91 electrons, and the two across it 0.92 each on average. These counts move charge from anions to cations, so they compare only between sites with like neighbours, and to about 0.03 electron. In our tests an imbalance of under 0.2 electron followed the gradient poorly. In a few test crystals an s electron was worth about +3.6 mm/s of shift, and a p electron −0.4."]}, "run_times": {"this_property": ["r²SCAN single point with electric field gradients (10 atoms, 1,800 k-points): 28 s on 16 vCPUs (AMD EPYC).", "r²SCAN single point with electric field gradients (10 atoms, 784 k-points): 46 s on 4 vCPUs (AMD EPYC).", "r²SCAN single point (10 atoms, 384 k-points): 37 s on 4 vCPUs (AMD EPYC).", "Together these used 13 vCPU-minutes."]}}